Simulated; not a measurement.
{"formula": "Sr2Ti2SbAsOF2", "space_group": "I4mm", "property": "altermagnetism and spin splitting", "method": {"name": "r²SCAN", "program": "dft", "known_error": "Its classing of a given order agreed with a second analysis for all 137 antiferromagnets in our tests, so it is as sure as the calculated order and structure."}, "notes": ["These values belong to the calculated collinear order, which may well not be the real one, and another order would have others.", "In the calculated order, spins are opposed in half of the Ti–Ti pairs at 2.89 Å and in half at 4.09 Å. The real crystal's pattern can be another.", "The values leave out spin–orbit coupling.", "The remaining notes are on the crystal's structure and ground state.", "r²SCAN can choose the wrong magnetic order, or give one to a crystal that really has none."], "caution": "The crystal's structure or ground state is in some doubt; see the notes after the results.", "structure": {"cell": {"a": 4.087, "c": 20.195}, "sites": [["Sr", "2a", 0, 0, 0], ["Sr", "2a", 0, 0, 0.3612], ["Ti", "4b", 0, 0.5, 0.1655], ["Sb", "2a", 0, 0, 0.766], ["As", "2a", 0, 0, 0.5784], ["O", "2a", 0, 0, 0.1615], ["F", "4b", 0, 0.5, 0.4287]], "relaxed_in": "r²SCAN", "starting_structure": "a calculated one from the Open Quantum Materials Database"}, "values": {"is_altermagnet": false, "largest_spin_moment_within_a_sphere_μB": 0.48}, "ground_state": {"method": "r²SCAN", "program": "dft", "energy_above_hull_meV_per_atom": 0, "magnetic_order": "antiferromagnetic"}, "notes_on_the_results": {"notes": ["It isn't an altermagnet, since a translation takes one spin's atoms to the other's, which makes the two spins' bands the same at every k-point. None of the orders that were searched is one.", "The remaining notes are on the crystal's structure and ground state.", "In its magnetic order, a distortion shifts atoms by up to 0.03 Å, which is averaged out in the structure that is given.", "The ground state's band edges weren't searched for again with spin–orbit coupling, so its gap with that may be too wide.", "Without a U, the gap in r²SCAN of a compound with moments on an open d shell can be several times too narrow."]}}